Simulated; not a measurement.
{"formula": "MgCo6As3P", "space_group": "Amm2", "property": "magnetic ground state among collinear orders", "method": {"name": "r²SCAN", "program": "dft", "known_error": "On metals of V to Ni other than oxides and halides in our tests, it told rightly whether a magnet has a net moment or is an antiferromagnet in 82 of 96, made strong magnets' net moments 14% too large on average, and gave moments to 13 of 22 that have no magnetic order. Its competing phases and elements may have used any of our builds. Put on one zero, their energies agreed within 0.13 meV per atom in nine of ten, but about one magnetic run in fifty ended in another state."}, "notes": ["The moments are spins alone, and a site's is that within a sphere whose radius is about 0.4 of its atom's shortest bond.", "A label such as Co1 counts that element's sites, in the structure's order.", "r²SCAN puts the magnetic metals Cr, Fe and Co too low in energy beside many of their compounds, so one that has been made can seem unstable, most of all where that element is among its competing phases.", "Plain r²SCAN's moments in the antiferromagnetic metals that we tested were about right where the measured ones are large, but 1 to 2 μB too high where those are about 2 μB or less. Plain r²SCAN also gives moments, small or large, to many metals that have no magnetic order."], "caution": "Some of these results are doubtful; see the notes after them.", "values": {"magnetic_order": "antiferromagnetic", "kind_of_order_is_decided_in_this_method": false, "net_moment_μB_per_formula_unit": 0.0, "site_moments_μB": {"Co1": [0.8, -0.8], "Co2": [0.6, -0.6], "Co3": [0.86, -0.86], "Co4": [0.47, -0.47], "P": [0.03, -0.03]}, "list_of_orders": [{"order": "parallel spins (0.2 to 0.7 μB on Co)", "energy_meV_per_magnetic_atom": 0}, {"order": "the ground state's order (spins opposed in none of the Co3–Co3 pairs at 2.52 Å, none of the Co3–Co4 pairs at 2.64 Å, all of the Co1–Co3 pairs at 2.68 Å, none of the Co1–Co1 pairs at 3.45 Å and none of the Co1–Co3 pairs at 4.09 Å)", "energy_meV_per_magnetic_atom": 0.3}, {"order": "spins opposed in none of the Co3–Co3 pairs at 2.52 Å, none of the Co1–Co3 pairs at 2.68 Å, all of the Co1–Co1 pairs at 3.45 Å and all of the Co1–Co3 pairs at 4.09 Å (0.8 μB on only half of the Co)", "energy_meV_per_magnetic_atom": 0.7}, {"order": "spins opposed in all of the Co3–Co3 pairs at 2.52 Å and none of the Co3–Co4 pairs at 2.64 Å (0.7 to 0.9 μB on only 2/3 of the Co)", "energy_meV_per_magnetic_atom": 10.6}]}, "structure": {"cell": {"a": 3.465, "b": 6.725, "c": 11.756}, "sites": [["Mg", "2a", 0, 0, 0], ["Co", "2a", 0, 0, 0.4527], ["Co", "2b", 0.5, 0, 0.7841], ["Co", "4d", 0, 0.1871, 0.2507], ["Co", "4e", 0.5, 0.2108, 0.5916], ["As", "2a", 0, 0, 0.6528], ["As", "4e", 0.5, 0.2282, 0.398], ["P", "2b", 0.5, 0, 0.1745]], "relaxed_in": "r²SCAN", "starting_structure": "a calculated one from the Open Quantum Materials Database"}, "ground_state": {"method": "r²SCAN", "program": "dft", "energy_above_hull_meV_per_atom": 78}, "notes_on_the_results": {"notes": ["By their coarse meshes of k-points, the list's energies can be several meV off.", "The magnetic order is undecided, since the lowest states are too close to rank with confidence. One of them has a net moment of 2.8 μB per formula unit, and the values are for another. Spins are parallel out to 2.67 Å, and opposed in all of the Co1–Co3 pairs at 2.69 Å and in none of the Co2–Co3 pairs at 2.75 Å. The spins form (001) layers 1.6 to 2.2 Å apart, three up and three down.", "This is the lowest state found from 23 collinear starts. The list's distances and energies, per Co, are from rougher runs with fewer k-points, on the structure relaxed from parallel spins. With the two compared states relaxed and with the full k-points, this state lies 1.1 meV per Co below parallel spins. The list leaves out further states, from +6.1 up."]}}